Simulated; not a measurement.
{"formula": "Ra2NbVO6", "space_group": "I4/mmm", "property": "magnetic ground state among collinear orders", "method": {"name": "r²SCAN+U (U = 1 eV on V)", "program": "dft", "known_error": "On oxides and halides with a U in our tests, it told rightly whether a magnet has a net moment or is an antiferromagnet in 158 of 184, missed measured ordered moments by 0.3 μB on average, and gave an order to 10 of 11 that really have none."}, "notes": ["The moments are spins alone, and a site's is that within a sphere whose radius is about 0.4 of its atom's shortest bond.", "The values with spin–orbit coupling rest on a further run, with no atom moved and the spins started along c. All the others leave it out.", "Nearly all the compounds of Ra from which the hull is built are copies of like elements' compounds, so a missing competing phase is likelier than usual.", "In our tests on oxides, the gap in r²SCAN with a U missed measured ones by 0.5 eV on average, and was about as often too wide as too narrow.", "With a U, an order of the d orbitals can distort a crystal far more than it really does."], "caution": "Some of these results are doubtful; see the notes after them.", "structure": {"cell": {"a": 5.756, "c": 8.354}, "sites": [["Ra", "4d", 0, 0.5, 0.25], ["Nb", "2a", 0, 0, 0], ["V", "2b", 0, 0, 0.5], ["O", "4e", 0, 0, 0.24], ["O", "8h", 0.2491, 0.2491, 0]], "relaxed_in": "r²SCAN+U (U = 1 eV on V)", "starting_structure": "a guess, made by putting other elements into another crystal's structure, with its cell estimated from like compounds, by learned potentials and a fit to DFT's volumes"}, "values": {"magnetic_order": "antiferromagnetic", "kind_of_order_is_decided_in_this_method": true, "net_moment_μB_per_formula_unit": 0.0, "site_moments_μB": {"V": [1.53, -1.53]}, "with_spin_orbit": {"sizes_of_spin_moments_μB": {"V": 1.53}}, "without_it_on_the_same_k_points": {"sizes_of_spin_moments_μB": {"V": 1.53}}, "list_of_orders": [{"order": "the ground state's order (spins opposed in 2/3 of the V–V pairs at 5.79 Å and 2/3 at 5.82 Å)", "energy_meV_per_magnetic_atom": -12.4}, {"order": "spins opposed in 2/3 of the V–V pairs at 5.79 Å and 1/3 at 5.82 Å", "energy_meV_per_magnetic_atom": -12.2}, {"order": "spins opposed in none of the V–V pairs at 5.79 Å and all at 5.82 Å", "energy_meV_per_magnetic_atom": -9.4}, {"order": "parallel spins", "energy_meV_per_magnetic_atom": 0}]}, "ground_state": {"method": "r²SCAN+U", "program": "dft", "energy_above_hull_meV_per_atom": 18}, "notes_on_the_results": {"notes": ["By their coarse meshes of k-points, the list's energies can be several meV off.", "The crystal's relaxation began in space group Fm-3m with 10 atoms in the primitive cell, and didn't keep that symmetry.", "The lowest calculated mixture of competing phases rests on the fitted energy of V, with which that metal's compounds are usually off by 0.1 eV for each of its atoms, and seldom by over 0.3. Alloys and other metal-rich compounds of V are left out in r²SCAN+U, and one of them might lower the mixture.", "Spins are parallel out to 5.76 Å, and opposed in all of the V–V pairs at 5.83 Å and in none at 8.14 Å. The spins form alternating (001) layers, 4.2 Å apart. In the usual cubic axes of the undistorted crystal, they are (100) layers.", "This is the lowest state found from five collinear starts. The list's distances and energies, per V, are from rougher runs with fewer k-points, on the structure to which parallel spins first relaxed. With the two compared states relaxed and with the full k-points, this state lies 28 meV per V below parallel spins. The list leaves out the state without moments, which lies at +1387.", "This order ends lower than in the list, after a relaxation that strains the crystal by up to 1.8% and shifts atoms by up to 0.05 Å.", "Parallel spins gain 11.2 meV per V by a distortion that changes the crystal's symmetry, to which an opposed order led, and the comparison allows for that.", "The electrons with a U may settle in several states, and this is the lowest that a search found in this cell. The orbitals with a U have less symmetry than the starting structure, and the atoms were free to follow. A run that starts from free atoms' orbitals, with high parallel spins, ends instead in a metal. Before DFT's relaxation, which may have begun from a structure that a learned potential had relaxed, that lies 23 meV per atom above the lowest state that a search of the orbitals finds."]}}